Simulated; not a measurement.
{"formula": "Ta3CoRu2", "space_group": "Cmmm", "property": "plasma frequency and Fermi velocity", "method": {"name": "r²SCAN", "program": "The DFT code and BoltzTraP2 26.3.1", "known_error": "In our tests on 28 metals, its plasma frequencies missed the measured ones by 13% in the median and were mostly too high, most of all in the magnets Fe and FeSn, at 1.7 and 2.6 times the measured."}, "notes": ["BoltzTraP2 interpolated the bands from 1283 irreducible k-points. The sums over the Fermi surface are at 300 K, without spin–orbit coupling. The plasma frequency is Drude's, unscreened. All electrons are taken to have one mean free path λ, which isn't calculated. Correlations that make electrons heavier are left out.", "These are the figures of the magnetic order that is given, and can change much with that order.", "The remaining notes are on the crystal's structure and ground state.", "r²SCAN puts the magnetic metals Cr, Fe and Co too low in energy beside many of their compounds, so one that has been made can seem unstable, most of all where that element is among its competing phases.", "r²SCAN can give a metal moments that are too large, or that the real one lacks, and can choose the wrong order."], "caution": "The crystal's structure or ground state is in some doubt; see the notes after the results.", "structure": {"cell": {"a": 4.413, "b": 13.314, "c": 6.248}, "sites": [["Ta", "4k", 0, 0, 0.2493], ["Ta", "8n", 0, 0.3279, 0.2391], ["Co", "4i", 0, 0.1592, 0], ["Ru", "2b", 0.5, 0, 0], ["Ru", "2c", 0.5, 0, 0.5], ["Ru", "4j", 0, 0.1638, 0.5]], "relaxed_in": "r²SCAN", "starting_structure": "a calculated one from the Alexandria database"}, "values": {"plasma_frequency_eV": 3.46, "rms_fermi_velocity_1e5_m_per_s": 3.15, "resistivity_times_mean_free_path_1e-16_ohm_m2": 14.1, "lowest_plasma_frequency_eV": 2.62, "highest_plasma_frequency_eV": 3.83, "resistivity_times_mean_free_path_along_best_axis_1e-16_ohm_m2": 11.3, "resistivity_times_mean_free_path_along_worst_axis_1e-16_ohm_m2": 23.6}, "ground_state": {"method": "r²SCAN", "program": "dft", "energy_above_hull_meV_per_atom": 59, "magnetic_order": "antiferromagnetic", "kind_of_order_is_decided_in_this_method": false}, "notes_on_the_results": {"notes": ["The plasma frequency is 3.83 eV along c, 3.78 along a and 2.62 along b, with a root mean square of 3.46. On their own k-mesh, these sums have 0.71 states per eV and atom at the Fermi level.", "The resistivity times λ is 11.3 × 10⁻¹⁶ Ω m² along c, 12.1 along a and 23.6 along b, with a harmonic mean of 14.1.", "The remaining notes are on the crystal's structure and ground state.", "The magnetic order is undecided, since the lowest states are too close to rank with confidence."]}, "run_times": {"this_property": ["r²SCAN single point with band energies, 9 runs (12 atoms, 480 k-points, spin-polarised): from 27 s (bands at 83 k-points) to 94 s (bands at 320 k-points) on 16 vCPUs (AMD EPYC), summing to 11 min.", "BoltzTraP2, band interpolation and Boltzmann transport, 4 runs (12 atoms, 20 bands): from 6 s (83 irreducible k-points) to 14 s (1,283 irreducible k-points) on 4 vCPUs (Intel Xeon), summing to 34 s.", "Together these used 2.9 vCPU-hours."]}}